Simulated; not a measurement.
{"formula": "Ga7AlAs8", "space_group": "F-43m", "property": "a dopant's or impurity's charge states, levels and formation energy", "of": {"defect": "Te on As's site", "site": ["As", "16e", 0.875, 0.875, 0.875]}, "series": ["Guests on As's site in Ga7AlAs8 (F-43m)", "Te on As's site in different crystals"], "results": {"r²SCAN": {"method": {"name": "r²SCAN supercell at one k-point, searched from several starting structures in PBEsol, corrected for its size, and set against HSE06's band edges, with the energies of the states that are stable or nearly so from a larger supercell of 128 atoms at four k-points", "program": "VASP 6.6.1 for the supercells and the alignment of the band edges, and our DFT code for the host's permittivities, gap in HSE06 and competing phases, with our own scripts for the search, the relaxations and the size correction", "known_error": "As it's run here, 16 levels of single donors were 0.12 eV from measured ones on average, or 39% of their mean depth. It gave no value for 4 more, which may be the harder ones. The tests of the method as it's run here weren't blind: the calculation, and our rules for which values count, were refined after results on those cases had been seen, though nothing was fitted to them. With earlier builds and no larger supercell, a blind test missed our pass mark on 20 donors, whose depths were 0.15 eV from measured ones on average (75% of the mean depth). Formation energies were checked only for 8 interstitial 3d metals in Si, and were 0.43 eV (16%) from measured ones on average, and mostly too low.", "formation_energies": "They are VASP's, all lowered by 0.01 eV, which is our DFT code's difference from it on single points at a charge of +1, each with its own elements. That is because VASP's PAW files here are lighter."}, "values": {"host_band_gap_in_HSE06_eV": 1.48, "stable_charges": [1, 0], "further_charges_may_be_stable": true, "transition_levels": [{"charges": "+1/0", "rests_on": "a hydrogen-like model with r²SCAN's band mass", "above_valence_band_eV": 1.48, "below_conduction_band_eV": 0.01, "kind": "shallow donor"}], "formation_energy_with_fermi_level_at_valence_band_top_eV": {"+1": -0.29, "0": 1.19}, "formation_energy_with_fermi_level_in_mid_gap_eV": 0.45, "growth_for_these_energies": {"favours_the_defect": "most", "chemical_potentials_from_elements_at_0_K_eV": {"Te": -0.89, "As": -0.9}, "in_equilibrium_with": ["solid GaAs from the Materials Project", "solid GaTe from the Materials Project"]}}, "bader_charges": {"method": "Bader's partition of r²SCAN's density in our DFT code, on VASP's structures and spins, in units of e. They are usually much smaller than formal charges.", "by_the_cell's_charge": {"+1": {"guest": -0.55, "atom_that_it_replaces": -0.77, "nearest_neighbours": [{"element": "Ga", "count": 4, "mean_charge": 0.76, "in_the_perfect_crystal": 0.77}]}}}, "second_code": {"method": "Our DFT code repeated the stable states in r²SCAN as single points on VASP's structures and spins, with its own PAW files and its own energies of the elements. It then searched each for a lower electronic state, with the spin free and the atoms held. The structures, the band edges, any change in a larger supercell and any hydrogen-like estimate are taken from the first calculation, so those aren't checked.", "formation_energy_from_the_elements_in_mid_gap": {"VASP_eV": 0.48, "dft_eV": 0.46, "difference_as_percent": -2.5}, "search_by_charge": {"+1": "It found no state more than 0.05 eV lower."}}}, "HSE06": {"method": {"name": "HSE06 supercell at one k-point, with the atoms relaxed from where r²SCAN left them after a search in PBEsol, and corrected for its size, with r²SCAN's changes of energy in a larger supercell of 128 atoms at four k-points", "program": "Our DFT code, after the semilocal runs in VASP 6.6.1, with our own scripts for the search, the relaxations and the size correction", "known_error": "As it's run here, 19 levels of single donors were 0.10 eV from measured ones on average, or 32% of their mean depth. It gave no value for 1 more, which may be the harder ones. The tests of the method as it's run here weren't blind: the calculation, and our rules for which values count, were refined after results on those cases had been seen, though nothing was fitted to them. With an earlier build of VASP, no larger supercell and the atoms held, a blind test missed our pass mark on 20 donors, whose depths were 0.13 eV from measured ones on average (59% of the mean depth)."}, "values": {"host_band_gap_eV": 1.48, "stable_charges": [1, 0], "further_charges_may_be_stable": true, "transition_levels": [{"charges": "+1/0", "rests_on": "a hydrogen-like model with r²SCAN's band mass", "above_valence_band_eV": 1.48, "below_conduction_band_eV": 0.0, "kind": "shallow donor"}]}}, "DD-RSH-CAM": {"method": {"name": "DD-RSH-CAM supercell at one k-point, with the atoms relaxed from where r²SCAN left them after a search in PBEsol, and corrected for its size, with r²SCAN's changes of energy in a larger supercell of 128 atoms at four k-points", "program": "Our DFT code, after the semilocal runs in VASP 6.6.1, with our own scripts for the search, the relaxations and the size correction", "known_error": "As it's run here, 20 levels of single donors were 0.15 eV from measured ones on average, or 50% of their mean depth, and mostly too deep. The tests of the method as it's run here weren't blind: the calculation, and our rules for which values count, were refined after results on those cases had been seen, though nothing was fitted to them. With an earlier build of VASP, no larger supercell and the atoms held, a blind test missed our pass mark on 17 donors, whose depths were 0.19 eV from measured ones on average (79% of the mean depth)."}, "values": {"host_band_gap_eV": 1.71, "stable_charges": [1, 0], "further_charges_may_be_stable": true, "transition_levels": [{"charges": "+1/0", "rests_on": "a hydrogen-like model with r²SCAN's band mass", "above_valence_band_eV": 1.71, "below_conduction_band_eV": 0.0, "kind": "shallow donor"}]}}}, "agreement": "The functionals r²SCAN, HSE06 and DD-RSH-CAM agree that this defect can turn positive (a donor level), and that it is stable at a charge of +1 and 0. A level counts here however deep it is, and needn't dope the crystal. Further charges may be stable in each. The one level that can be compared is (+1/0): r²SCAN, HSE06 and DD-RSH-CAM make it shallow by the same hydrogen-like model, and differ by under 1% of the gap. These results aren't independent: the hybrids start from r²SCAN's structures and spins, or from each other's, and try no other charge, and r²SCAN takes HSE06's band edges.", "formation_energy_from_the_elements_in_mid_gap": {"about": "The guest comes from its element at 0 K, and any atom that it replaces returns to its own, so no compound limits their chemical potentials. The Fermi level is in the middle of HSE06's gap, and each method has its own lowest charge there. The elements have r²SCAN's structures and magnetic orders in each method, but for weak moments and moves worth under 0.05 eV, and any change that r²SCAN found in a larger supercell is added in each. Unless it's noted otherwise, the r²SCAN and rev-vdW-DF2 values are VASP's, shifted by our DFT code's difference from it on single points in r²SCAN. The HSE06 value comes from the same code and supercells as its levels, with no dispersion forces. The rev-vdW-DF2 value comes from single points in VASP on r²SCAN's structures and spins, at each charge within 0.5 eV of the lowest in r²SCAN. HSE06's and rev-vdW-DF2's formation energies haven't been checked against measurements.", "r²SCAN": {"program": "VASP, shifted towards our DFT code", "charge": 1, "energy_eV": 0.46}, "HSE06": {"program": "our DFT code", "charge": 1, "energy_eV": 0.38, "by_charge_with_fermi_level_at_valence_band_top_eV": {"+1": -0.36}}, "rev-vdW-DF2": {"program": "VASP, shifted towards our DFT code", "charge": 1, "energy_eV": 0.54}, "agreement": {"on_the_sign": "they agree", "spread_eV": 0.16, "spread_as_percent_of_the_mean_size": 35}}, "explaining_quantities": {"about": "These are for the first supercell, and the charges that came out stable, except those whose energy is only an estimate. Each functional relaxes from the last one's structure, and stops once it's predicted to gain under 8 meV more (16 in r²SCAN, after its first step), so distances may be a few hundredths of an Å off its own minimum, or still the last one's. One k-point can split bonds that should be equal, by as much as 6% for a soft centre in a narrow gap, and so a splitting of that size doesn't show a real distortion. A guest's move off its site may be false too. Orbitals are Kohn–Sham ones at the supercell's one k-point, which misses the band edges, and count from that functional's own valence-band top with no correction for the cell's charge, so they aren't transition levels. The nearest atoms needn't all be bonded.", "host_band_edges_on_r²SCAN's_structure_with_the_mean_potentials_aligned": {"r²SCAN": {"valence_band_top_eV": 0.0, "conduction_band_bottom_eV": 1.06}, "HSE06": {"valence_band_top_eV": -0.17, "conduction_band_bottom_eV": 1.31}}, "host_static_permittivity_in_r²SCAN_principal_values": [13.1, 13.1, 13.1], "r²SCAN": {"moments_and_shares": "within VASP's atomic spheres", "nearest_atoms_of_the_replaced_atom_Å": {"Ga": [2.45, 2.46, 2.46, 2.46]}, "by_charge": {"+1": {"no_atom_moved_in_this_functional": true, "nearest_atoms_Å": {"Ga": [2.66, 2.68, 2.68, 2.68]}, "guest_off_its_site_Å": 0.01, "largest_move_of_a_host_atom_Å": 0.22, "the_cell's_moment_μB": 0, "highest_filled_orbital": {"eV": -0.26, "percent_on_the_guest": 2}, "lowest_empty_orbital": {"eV": 1.51, "percent_on_the_guest": 2}}}}, "HSE06": {"moments_and_shares": "Hirshfeld's and Voronoi's, in our DFT code", "nearest_atoms_of_the_replaced_atom_Å": {"Ga": [2.45, 2.46, 2.46, 2.46]}, "by_charge": {"+1": {"no_atom_moved_in_this_functional": true, "nearest_atoms_Å": {"Ga": [2.66, 2.68, 2.68, 2.68]}, "guest_off_its_site_Å": 0.01, "largest_move_of_a_host_atom_Å": 0.22, "the_cell's_moment_μB": 0, "highest_filled_orbital": {"eV": -0.29, "percent_on_the_guest": 2}, "lowest_empty_orbital": {"eV": 1.93, "percent_on_the_guest": 2}}}}, "DD-RSH-CAM": {"moments_and_shares": "Hirshfeld's and Voronoi's, in our DFT code", "nearest_atoms_of_the_replaced_atom_Å": {"Ga": [2.46, 2.46, 2.46, 2.46]}, "by_charge": {"+1": {"no_atom_moved_in_this_functional": true, "nearest_atoms_Å": {"Ga": [2.66, 2.68, 2.68, 2.68]}, "guest_off_its_site_Å": 0.01, "largest_move_of_a_host_atom_Å": 0.22, "the_cell's_moment_μB": 0, "highest_filled_orbital": {"eV": -0.29, "percent_on_the_guest": 2}, "lowest_empty_orbital": {"eV": 2.04, "percent_on_the_guest": 2}}}}}, "structure": {"host": {"relaxed_in": "r²SCAN", "relaxed_by": "our DFT code", "cell": {"a": 11.34}, "sites": [["Ga", "4a", 0, 0, 0], ["Ga", "24g", 0.0002, 0.25, 0.25], ["Al", "4b", 0.5, 0.5, 0.5], ["As", "16e", 0.3751, 0.3751, 0.3751], ["As", "16e", 0.875, 0.875, 0.875]], "starting_structure": "an ordered model of a disordered alloy, made by putting other elements into a structure from the Materials Project or the Crystallography Open Database and relaxing it with the learned potential PET-OMat"}, "defect_in_r²SCAN": {"supercell_vectors_Å": [[0.0, 11.34, 0.0], [-11.34, 0.0, 0.0], [0.0, 0.0, 11.34]], "the_16_nearest_atoms_from_the_guest_by_charge_Å": {"+1": [["Ga", -1.54, -1.54, 1.54], ["Ga", 1.55, 1.55, 1.53], ["Ga", 1.56, -1.53, -1.55], ["Ga", -1.53, 1.56, -1.55], ["As", 0.02, -2.85, 2.86], ["As", -2.85, 0.02, 2.86], ["As", -0.01, -2.85, -2.86], ["As", -2.85, -0.01, -2.86], ["As", 2.86, -2.86, 0.02], ["As", -2.86, -2.86, -0.01], ["As", -2.86, 2.86, 0.02], ["As", -0.01, 2.87, 2.86], ["As", 2.87, -0.01, 2.86], ["As", 2.87, 2.87, -0.03], ["As", 2.87, 0.03, -2.87], ["As", 0.03, 2.87, -2.87]]}}}, "notes": {"on all the methods": ["Charges from +1 to −1 were calculated, in a supercell of 64 atoms whose images lie 11.3 Å apart. There, at one mean-value k-point, away from Γ, VASP relaxed 25 defect structures with PBEsol, and then, with r²SCAN, the best at each charge that the defect held. A relaxation stops, often at its first step in the second functional, once it is predicted to gain under 4 meV more in the first or 8 meV in the second (16 after its first step), and that gain is counted. One that runs out of steps may have up to 50 meV left. The size correction (after Kumagai and Oba) uses a static permittivity of 13.1. Of the structures in PBEsol, 4 began from random distortions on the reported site, at a charge of +1. Where PBEsol left other forms near the best there, the lowest few were relaxed in r²SCAN too. That stage found no clearly lower state that is counted. Each of two sites of As had its own search through the charges. The numbers here are for the site As2, on which the defect costs least in r²SCAN, to within 0.05 eV, at a charge of +1.", "At a charge of +1, it has 4 Ga at 2.67 Å, where As had 4 Ga at 2.46 Å.", "At a charge of −1 the extra electrons spread widely from each of the search's usual starting structures that settled in PBEsol, whose conduction band lies too low. So four distorted starting structures were relaxed again at a k-point where that band lies 0.73 eV higher. None gave a settled structure with those electrons localised in the gap. A DX centre isn't ruled out.", "The levels on the other site are only for information, and are from r²SCAN's energies in the first supercell, counted from HSE06's valence-band top. On As1 it costs 0.05 eV more in mid-gap, and has (+1/0) shallow, under 0.01 eV from the conduction-band bottom by a hydrogen-like model.", "Only the nearest neighbours are listed, so longer bonds may be left out.", "An element's sites are numbered in the order in which the structure lists them.", "Every value leaves out spin–orbit coupling, which in r²SCAN narrows the host's gap by 0.10 eV (10%).", "The host was relaxed with its symmetry kept. On a coarser k-mesh that both codes took, VASP's gap with the supercell's PAW files differs from our DFT code's in HSE06 by −0.015 eV (−1.0%), and in DD-RSH-CAM by −0.066 eV (−3.8%). The conduction-band bottom is set by our DFT code's gap, so depths below it from VASP's cells would change by as much against VASP's own.", "DD-RSH-CAM's share of exact exchange comes from the electronic permittivity in r²SCAN, and wasn't made self-consistent. Fitted to the screening in the random-phase approximation on r²SCAN's bands, its inverse range is 1.20 Å⁻¹.", "The search can still miss a lower structure. In 91 settled defects of a random sample, twelve further random starting structures at each charge that they held lowered the least energy at some Fermi level by over 0.1 eV in 11, in r²SCAN's first supercell. The median of those falls was 0.4 eV (17% of the gap), and the largest 1.9 eV. Counting unstable charges too, 27 of 424 states fell by over 0.1 eV. This record's values include no such further random structures.", "To scale any error here, 0.1 eV is 6.7% of this crystal's gap in HSE06. The tests and other runs of ours that the methods' notes cite mostly used earlier builds of the programs."], "on r²SCAN": ["Aligned by the mean electrostatic potential, HSE06's valence-band top lies 0.17 eV below r²SCAN's, and its conduction-band bottom 0.25 eV above r²SCAN's, whose gap is 1.06 eV with the supercell's settings. Unless it is said below, a deep level stays put while those edges move, so its depth changes by that edge's shift.", "With r²SCAN, VASP also relaxed the states that are stable or nearly so in a larger supercell, of 128 atoms whose images lie 16.0 Å apart, and corrected them likewise. That changed their energies by −0.01 eV at +1. In that cell they and the perfect crystal were last relaxed with four k-points in place of one, which by itself changed their energies by up to 0.01 eV. The results include those changes, while the structures are the first cell's. Any other charge takes the change of the nearest one that was repeated. Counting from the valence-band top, the first cell alone gave (+1/0) shallow, under 0.01 eV from the conduction-band bottom by a hydrogen-like model.", "The level (+1/0) is shallow: no deeper state of its electron was found by a search that began in PBEsol, and a hydrogen-like model with a calculated band mass of 0.082 free-electron masses binds it by under 0.01 eV.", "These energies put the crystal 2 meV per atom above its competing phases of other formulas, which is within the functional's error, so it is taken as level with them, which narrows the chemical potentials' range or fixes them.", "With the Fermi level less than 0.29 eV above the valence-band top its energy is below zero, so it would form until it had pushed the Fermi level back.", "The chemical potentials rest on energies at 0 K in r²SCAN, by our DFT code, of the elements, the host and any competing phases, each relaxed within its symmetry and searched for lower magnetic states in small cells. Those phases were picked from lists of known and predicted crystals by earlier calculations and learned potentials' estimates, so one may have been missed. Unmeasured cells that seem to be only the host with a little of the guest weren't counted.", "The formation energy depends only on the difference between the two chemical potentials, and other pairs may give the same."], "on HSE06": ["Our DFT code then relaxed the perfect cell and two of the defect's structures in HSE06, on the same lattice. The perfect cell's atoms hardly moved. The valence-band top and the gap of 1.48 eV are HSE06's by our DFT code for the crystal's own cell, whose atoms were relaxed likewise, but on a k-mesh and with its symmetry kept. That hardly changed the gap.", "At each structure's end our DFT code searched for a lower electronic state, with the net spin free. The atoms were held in that search, so it can miss a state that is lower only once they have moved. For the states that count it found none more than 0.03 eV lower.", "With r²SCAN, VASP also relaxed the states that are stable or nearly so in a larger supercell, of 128 atoms whose images lie 16.0 Å apart, and corrected them likewise. That changed their energies by −0.01 eV at +1. In that cell they and the perfect crystal were last relaxed with four k-points in place of one, which by itself changed their energies by up to 0.01 eV. HSE06 wasn't run in that cell, and its energies at those charges are given the same changes. Any other charge takes the change of the nearest one that was repeated.", "As the Fermi level rises through the gap, the defect's charge goes from +1 to 0. (+1/0) is shallow: no deeper state of its electron was found, and a hydrogen-like model with a calculated band mass of 0.082 free-electron masses binds it by under 0.01 eV. No negative state was found to be stable in the gap.", "Counting from the valence-band top, the study from r²SCAN's energies, in the same gap, has (+1/0) shallow, under 0.01 eV from the conduction-band bottom by a hydrogen-like model.", "In HSE06 some of the charge is in a band at a charge of 0, so that state is left out.", "The defect's own relaxation in HSE06 gained 0.00 eV at +1.", "These further numbers aren't settled. A state at a charge of 0 isn't counted, since some of the charge is in a band. If it is counted, then by HSE06's own states, at +1 and 0, (+1/0) lies 0.25 eV inside the conduction band. The energy of so spread an electron depends on the cell. At its one k-point, the perfect crystal's lowest empty level lies 0.50 eV above the conduction-band bottom, and the electron gains up to 0.09 eV by exchange with itself.", "A shallow level's depth isn't the hybrid's own, since the model takes the mass and permittivity that the study in r²SCAN used."], "on DD-RSH-CAM": ["Our DFT code then relaxed the perfect cell and two of the defect's structures in DD-RSH-CAM, on the same lattice. The perfect cell's atoms moved by up to 0.01 Å, which gained 0.00 eV, and the defect's structures were given the same moves beforehand. The valence-band top and the gap of 1.71 eV are DD-RSH-CAM's by our DFT code for the crystal's own cell, whose atoms were relaxed likewise, but on a k-mesh and with its symmetry kept. That hardly changed the gap. DD-RSH-CAM's share of exact exchange falls from 100% at short range to 9% at long range, which is the inverse of the crystal's electronic permittivity, and is half way between at 0.4 Å.", "At each structure's end our DFT code searched for a lower electronic state, with the net spin free. The atoms were held in that search, so it can miss a state that is lower only once they have moved. For the states that count it found none more than 0.03 eV lower.", "With r²SCAN, VASP also relaxed the states that are stable or nearly so in a larger supercell, of 128 atoms whose images lie 16.0 Å apart, and corrected them likewise. That changed their energies by −0.01 eV at +1. In that cell they and the perfect crystal were last relaxed with four k-points in place of one, which by itself changed their energies by up to 0.01 eV. DD-RSH-CAM wasn't run in that cell, and its energies at those charges are given the same changes. Any other charge takes the change of the nearest one that was repeated.", "As the Fermi level rises through the gap, the defect's charge goes from +1 to 0. (+1/0) is shallow: no deeper state of its electron was found, and a hydrogen-like model with a calculated band mass of 0.082 free-electron masses binds it by under 0.01 eV. No negative state was found to be stable in the gap.", "Counting from the valence-band top, the study from r²SCAN's energies, in HSE06's gap of 1.5 eV, has (+1/0) shallow, under 0.01 eV from the conduction-band bottom by a hydrogen-like model.", "In DD-RSH-CAM some of the charge is in a band at a charge of 0, so that state is left out.", "The defect's own relaxation in DD-RSH-CAM gained 0.00 eV at +1.", "These further numbers aren't settled. A state at a charge of 0 isn't counted, since some of the charge is in a band. If it is counted, then by DD-RSH-CAM's own states, at +1 and 0, (+1/0) lies 0.08 eV inside the conduction band. The energy of so spread an electron depends on the cell. At its one k-point, the perfect crystal's lowest empty level lies 0.39 eV above the conduction-band bottom, and the electron gains up to 0.15 eV by exchange with itself.", "A shallow level's depth isn't the hybrid's own, since the model takes the mass and permittivity that the study in r²SCAN used."]}, "run_times": ["HSE06 single point, with a search for lower states, in our DFT code (64 atoms): 180 s on 8 vCPUs (AMD EPYC).", "HSE06 relaxation, with a search for lower states, in our DFT code, 3 runs (64 atoms): 117 to 297 s each on 8 vCPUs (AMD EPYC).", "HSE06 band edges of the host in our DFT code, 2 runs (16 atoms): 17 to 40 s each on 16 vCPUs (AMD EPYC, Intel Xeon).", "HSE06 relaxation of the host's own cell in our DFT code (16 atoms): 37 s on 16 vCPUs (Intel Xeon).", "DD-RSH-CAM single point, with a search for lower states, in our DFT code (64 atoms): 259 s on 8 vCPUs (AMD EPYC).", "DD-RSH-CAM relaxation, with a search for lower states, in our DFT code, 3 runs (64 atoms): 169 to 1,024 s each on 8 vCPUs (AMD EPYC, Intel Xeon).", "DD-RSH-CAM band edges of the host in our DFT code (16 atoms): 20 s on 16 vCPUs (AMD EPYC).", "DD-RSH-CAM relaxation of the host's own cell in our DFT code (16 atoms): 61 s on 8 vCPUs (AMD EPYC).", "DD-RSH-CAM band edges of the host in our DFT code (16 atoms): 48 s on 8 vCPUs (AMD EPYC).", "HSE06 single point of a reference in our DFT code, 2 runs (2 to 3 atoms): 22 to 28 s each on 8 vCPUs (AMD EPYC).", "r²SCAN single point, with a search for lower states, in our DFT code, 2 runs (64 atoms): 52 to 84 s each on 8 vCPUs (AMD EPYC, Intel Xeon).", "r²SCAN single point of a reference in our DFT code, 2 runs (2 to 3 atoms): 5 to 6 s each on 8 vCPUs (AMD EPYC)."]}